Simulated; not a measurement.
{"formula": "AgRhIO6", "space_group": "P-31c", "property": "orbital make-up of the electronic states", "method": {"name": "r²SCAN, with Löwdin's projections of the states", "program": "our DFT code", "known_error": "In our tests on 61 crystals, our DFT code and VASP agreed within 0.05 eV on a centre and 1 point on a share nine times in ten, but another choice of orbitals often changes a share by 10 to 60% of itself, and typically moves a centre by 0.1 eV, or by 0.3 for an early metal's d and 0.7 for a metal's p."}, "notes": ["Our DFT code projects the states on free atoms' orbitals, made orthogonal by Löwdin's method, and our own script averages over energy, so counts and shares are approximate.", "A shell's centre is the mean energy of the middle 80% of its filled states, over all its element's atoms, and its marks are the means around their 10% and 90% points. Its count includes its share of the bonds, so a formally empty shell has one too.", "What a shell has below the lowest energy that is counted, as in the 2s bands of N, O and F, is left out, so its count can be short.", "Energies are from the Fermi level, and states are counted down to −12 eV. A shell may have gaps between its marks, so its centre is a mean and needn't be a level. Weight in a distant band can pull a mark far out, and the centre too.", "Densities of states are of both spins, and are converged to about 5%, except beside narrow peaks and in dips. Those at the Fermi level are averaged over about 0.1 eV, so beside a steep edge they take in its tail.", "The rest of the states lies in shells that aren't named, such as most elements' outer s, or in no orbital, as between the atoms. Most metals' empty p shells aren't projected on, so their neighbours' counts and shares take in part of that weight.", "These states are calculated without spin–orbit coupling, which would split I 5p.", "The remaining notes are on the crystal's structure and ground state.", "Without a U, r²SCAN can turn an insulating oxide or halide with moments into a metal.", "The magnetic orders were compared without spin–orbit coupling, which is strong on Rh, and can change which is lowest.", "r²SCAN can give a metal moments that are too large, or that the real one lacks, and can choose the wrong order."], "caution": "The crystal's structure or ground state is in some doubt; see the notes after the results.", "structure": {"cell": {"a": 5.173, "c": 9.817}, "sites": [["Ag", "2b", 0, 0, 0], ["Rh", "2c", "1/3", "2/3", 0.25], ["I", "2d", "2/3", "1/3", 0.25], ["O", "12i", 0.0106, 0.3756, 0.6406]], "relaxed_in": "r²SCAN", "starting_structure": "a calculated one from the Alexandria database"}, "values": {"filled_shells": {"Ag 4d": {"electrons_per_atom": 9.6, "centre_eV": -2.0, "lower_mark_eV": -4.0, "upper_mark_eV": -0.6}, "Rh 4d": {"electrons_per_atom": 7.0, "centre_eV": -2.94, "lower_mark_eV": -6.5, "upper_mark_eV": -0.3}, "I 5p": {"electrons_per_atom": 1.5, "centre_eV": -7.41, "lower_mark_eV": -7.9, "upper_mark_eV": -3.7}, "O 2p": {"electrons_per_atom": 4.8, "centre_eV": -3.9, "lower_mark_eV": -7.0, "upper_mark_eV": -1.2}}, "states_at_the_fermi_level_per_eV_per_atom": 0.31, "mean_states_per_eV_per_atom_in_ranges_from_the_fermi_level": {"−1.5 to 0 eV": 0.7, "−0.3 to 0 eV": 0.66, "0 to 0.3 eV": 0.32, "0 to 1.5 eV": 0.074}, "shares_at_the_fermi_level_percent": {"O 2p": 39, "Rh 4d": 36, "Ag 4d": 20, "I 5p": 2, "the rest": 3}, "states_at_the_fermi_level_per_eV_per_atom_of_its_element": {"Ag 4d": 0.57, "Rh 4d": 1.02, "I 5p": 0.045, "O 2p": 0.18}}, "ground_state": {"method": "r²SCAN", "program": "our DFT code", "energy_above_hull_meV_per_atom": 49, "magnetic_order": "ferromagnetic", "kind_of_order_is_decided_in_this_method": false}, "notes_on_the_results": {"notes": ["Within 1.5 eV of the Fermi level the density of states, per eV and atom and averaged over about 0.1 eV, is highest (0.94) at −0.55 eV. It stays above half of that from −1.48 to −0.08 eV. Unaveraged, it is under 0.002, as in a gap or a very light band, from about +0.37 to +1.52 eV.", "The remaining notes are on the crystal's structure and ground state.", "The magnetic order is undecided, since the lowest states are too close to rank with confidence.", "The Ag and Rh ions lie on a symmetry axis and, by a rough count from the net moment, may have their d level partly filled, and no run started from a Jahn–Teller distortion that alternates from ion to ion. So r²SCAN could have missed a gap that needs such a distortion, or an order of the orbitals or charges."]}, "run_times": {"this_property": ["Our DFT code, r²SCAN single point with density of states (18 atoms, 256 k-points, 1,575-point k-mesh for the density of states, spin-polarised): 64 s on 16 vCPUs (Intel Xeon)."]}}